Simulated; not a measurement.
{"conductor": "Re (hcp)", "space_group": "P6_3/mmc (194)", "shape": "a free-standing (0001) film", "atoms_in_the_bare_cut's_repeat": "Re2", "nominal_thickness_nm_at_r²SCAN's_lattice": 0.45, "series": ["The (0001) films of Re (hcp)"], "about": "The ballistic conductance counts the channels that are open along the current, with the atoms at rest. It's the most that this perfect periodic structure could pass, with ideal contacts, and isn't a resistivity: a real line conducts far less once it's longer than a mean free path, and roughness can scatter its surface's states most.", "method": "Plane-wave PAW DFT in VASP, in r²SCAN, PBEsol, RPBE and PBEsol+SOC, at 450 eV, with the datasets Re, about 15 Å of vacuum and no dipole correction. The structure is r²SCAN's, and in PBEsol and RPBE it's scaled evenly to that method's own bulk volume, without being relaxed again. PBEsol+SOC adds spin–orbit coupling to PBEsol's converged potential, without further self-consistency. The self-consistent run, which gives the work function, has a Gaussian smearing of 0.06 eV, and k-points that span 60 Å or more. In its fixed potential we took the bands and their slopes at 348 k-points in r²SCAN, on a mesh that is 2 times as fine near the Fermi level. Our own script then continued each level linearly across its cell of that mesh, found the chemical potential at 300 K, and averaged the number of open channels over the electrons' energies. The bulk's values are calculated likewise, along the same direction. The nominal thickness is that of a layer that holds the conductor's atoms at the bulk's mean volume for an atom. The excess energy is at 0 K, over as much of the bulk crystal as its atoms make. 1 fΩ m² is 10⁻¹⁵ Ω m², and one quantum is 77.5 µS.", "structure_found_by": "It's a flat cut through the crystal. It keeps r²SCAN's bulk lattice along its plane, in the shortest repeat. PBEsol relaxed all its atoms, both as cut and from a shaken start with no symmetry. The shaken one ended no lower, to within 3 meV, so r²SCAN then relaxed the other. Longer repeats and other packings weren't searched, so it needn't be the lowest form, and a real film might reconstruct or break up. r²SCAN's relaxation has 0.1 eV of smearing, and k-points that span 40 Å or more. With those it also tried a start with parallel moments and one with mixed signs. No moment of 0.1 μB stayed that lowers the cell by 3 meV, so the final runs start with no spin.", "tests": "Our sums gave free electrons' exact conductance within 1% in one, two and three dimensions, but they can miscount at a node or a small gap, usually upwards, unless the mesh there is very fine. Several metals' bulk conductances are within about 1% of those that a second code, our DFT code, gave by another method, and CoSi's and CuAl2's within 3%. A finer mesh moved most tested bulks' by at most about 1%. In seven films, of Cu, Ru, Mo, NiAl, MoP, CoSi and NbAs, a cutoff of 600 eV, 5 Å more vacuum, denser k-points or a finer mesh for the bands moved r²SCAN's conductance by at most 1.1%, its excess energy by 0.4% and its work function by 0.03 eV (0.7%). ", "lab_check": "The conductance hasn't been checked against measurements. The work functions missed our check, on 24 clean faces of ten elements, in films of 1.5 nm or more, against Derry, Kern and Worth's recommended values (as arXiv:1902.07811 quotes them). On average r²SCAN's were 0.28 eV (5.9%) off, PBEsol's 0.20 eV (4.2%) and RPBE's 0.41 eV (8.7%), mostly too low, where our mark was 5%. Their changes between faces were 38 to 43% off, against a mark of 35%, though about 89% had the right sign.", "results": {"r²SCAN": {"ballistic_conductance_along": {"[11-20]": {"in_quanta_of_2e2_over_h_per_nm_of_width": 8.45, "per_area_of_the_cross_section_per_fOhm_m2": 1.47, "the_bulk's_per_fOhm_m2": 1.11, "over_the_bulk's": 1.32, "quanta_with_the_chemical_potential_shifted_by_eV": {"-0.2": 7.12, "-0.1": 7.04, "+0.1": 8.69, "+0.2": 7.9}, "conductivity_over_the_bulk's_if_all_states_had_one_lifetime": 1.22}, "[1-100]": {"in_quanta_of_2e2_over_h_per_nm_of_width": 8.51, "per_area_of_the_cross_section_per_fOhm_m2": 1.48, "the_bulk's_per_fOhm_m2": 1.11, "over_the_bulk's": 1.33, "quanta_with_the_chemical_potential_shifted_by_eV": {"-0.2": 7.13, "-0.1": 7.04, "+0.1": 8.77, "+0.2": 7.96}, "conductivity_over_the_bulk's_if_all_states_had_one_lifetime": 1.22}}, "density_of_states_at_the_chemical_potential_per_eV_and_atom_of_the_conductor": 1.16, "the_bulk's_density_of_states": 0.708, "work_function_eV": 4.75, "excess_energy_eV_per_atom": 1.119, "excess_energy_per_nominal_surface_J_m2": 2.72}, "PBEsol": {"lengths_scaled_by": 0.9967, "ballistic_conductance_along": {"[11-20]": {"in_quanta_of_2e2_over_h_per_nm_of_width": 9.43, "per_area_of_the_cross_section_per_fOhm_m2": 1.64, "the_bulk's_per_fOhm_m2": 1.16, "over_the_bulk's": 1.42, "quanta_with_the_chemical_potential_shifted_by_eV": {"-0.2": 7.44, "-0.1": 7.69, "+0.1": 9.09, "+0.2": 8.45}, "conductivity_over_the_bulk's_if_all_states_had_one_lifetime": 1.32}, "[1-100]": {"in_quanta_of_2e2_over_h_per_nm_of_width": 9.53, "per_area_of_the_cross_section_per_fOhm_m2": 1.66, "the_bulk's_per_fOhm_m2": 1.16, "over_the_bulk's": 1.43, "quanta_with_the_chemical_potential_shifted_by_eV": {"-0.2": 7.48, "-0.1": 7.71, "+0.1": 9.16, "+0.2": 8.49}, "conductivity_over_the_bulk's_if_all_states_had_one_lifetime": 1.32}}, "density_of_states_at_the_chemical_potential_per_eV_and_atom_of_the_conductor": 1.15, "the_bulk's_density_of_states": 0.742, "work_function_eV": 4.92, "excess_energy_eV_per_atom": 1.195, "excess_energy_per_nominal_surface_J_m2": 2.92}, "RPBE": {"lengths_scaled_by": 1.0086, "ballistic_conductance_along": {"[11-20]": {"in_quanta_of_2e2_over_h_per_nm_of_width": 8.54, "per_area_of_the_cross_section_per_fOhm_m2": 1.47, "the_bulk's_per_fOhm_m2": 1.1, "over_the_bulk's": 1.33, "quanta_with_the_chemical_potential_shifted_by_eV": {"-0.2": 7.13, "-0.1": 7.08, "+0.1": 8.68, "+0.2": 7.9}, "conductivity_over_the_bulk's_if_all_states_had_one_lifetime": 1.23}, "[1-100]": {"in_quanta_of_2e2_over_h_per_nm_of_width": 8.61, "per_area_of_the_cross_section_per_fOhm_m2": 1.48, "the_bulk's_per_fOhm_m2": 1.1, "over_the_bulk's": 1.35, "quanta_with_the_chemical_potential_shifted_by_eV": {"-0.2": 7.17, "-0.1": 7.08, "+0.1": 8.76, "+0.2": 7.98}, "conductivity_over_the_bulk's_if_all_states_had_one_lifetime": 1.23}}, "density_of_states_at_the_chemical_potential_per_eV_and_atom_of_the_conductor": 1.25, "the_bulk's_density_of_states": 0.775, "work_function_eV": 4.59, "excess_energy_eV_per_atom": 0.997, "excess_energy_per_nominal_surface_J_m2": 2.38}, "PBEsol+SOC": {"lengths_scaled_by": 0.9967, "ballistic_conductance_along": {"[11-20]": {"in_quanta_of_2e2_over_h_per_nm_of_width": 8.53, "per_area_of_the_cross_section_per_fOhm_m2": 1.49, "the_bulk's_per_fOhm_m2": 0.973, "over_the_bulk's": 1.53, "quanta_with_the_chemical_potential_shifted_by_eV": {"-0.2": 7.24, "-0.1": 7.05, "+0.1": 8.73, "+0.2": 8.01}, "conductivity_over_the_bulk's_if_all_states_had_one_lifetime": 1.39}, "[1-100]": {"in_quanta_of_2e2_over_h_per_nm_of_width": 8.6, "per_area_of_the_cross_section_per_fOhm_m2": 1.5, "the_bulk's_per_fOhm_m2": 0.974, "over_the_bulk's": 1.54, "quanta_with_the_chemical_potential_shifted_by_eV": {"-0.2": 7.32, "-0.1": 7.12, "+0.1": 8.77, "+0.2": 8.03}, "conductivity_over_the_bulk's_if_all_states_had_one_lifetime": 1.39}}, "density_of_states_at_the_chemical_potential_per_eV_and_atom_of_the_conductor": 1.19, "the_bulk's_density_of_states": 0.667}}, "agreement_on_the_conductance_per_area": {"[11-20]": {"range_across_methods_as_percent_of_their_mean": 12, "it_is": "above the bulk's in every method"}, "[1-100]": {"range_across_methods_as_percent_of_their_mean": 12, "it_is": "above the bulk's in every method"}}, "inside_the_film": {"about": "In r²SCAN. The shares of the conductance along [11-20] weigh each state by its projections on the atoms' spheres, which favour d orbitals.", "layers": 2, "spacings_of_the_top_layers_in_the_bulk_and_here_A": [[2.231, 2.021]], "percent_of_the_conductance_by_layer_from_the_top": [["Re", 50.0], ["Re", 50.0]]}, "structure_in_r²SCAN": {"repeat_A": [[2.7583, 0.0, 0.0], [1.3791, 2.3887, 0.0]], "currents'_directions": {"[11-20]": [1.0, 0.0, 0.0], "[1-100]": [0.0, -1.0, 0.0]}, "atoms_A": [["Re", 2.758, 1.592, 7.589], ["Re", 1.379, 0.796, 9.611]]}, "run_times": ["r²SCAN relaxation of a bulk crystal, in VASP, 2 runs (2 atoms): 23 to 32 s each on 16 vCPUs (AMD EPYC).", "r²SCAN bands of a bulk crystal, in VASP (2 atoms): 216 s on 16 vCPUs (AMD EPYC).", "PBEsol relaxation of a bulk crystal, in VASP, 2 runs (2 atoms): 10 to 29 s each on 16 vCPUs (AMD EPYC).", "PBEsol bands of a bulk crystal, in VASP (2 atoms): 91 s on 16 vCPUs (Intel Xeon).", "RPBE relaxation of a bulk crystal, in VASP, 2 runs (2 atoms): 10 to 31 s each on 16 vCPUs (AMD EPYC, Intel Xeon).", "RPBE bands of a bulk crystal, in VASP (2 atoms): 67 s on 16 vCPUs (AMD EPYC).", "PBEsol bands with spin–orbit coupling of a bulk crystal, in VASP (2 atoms): 320 s on 16 vCPUs (Intel Xeon).", "PBEsol relaxation of a film, in VASP, 2 runs (2 atoms): 19 to 28 s each on 16 vCPUs (AMD EPYC, Intel Xeon).", "r²SCAN relaxation of a film, in VASP (2 atoms): 37 s on 16 vCPUs (Intel Xeon).", "r²SCAN single point of a film, in VASP, 2 runs (2 atoms): 79 to 92 s each on 16 vCPUs (Intel Xeon).", "r²SCAN bands of a film, in VASP (2 atoms): 187 s on 16 vCPUs (AMD EPYC).", "r²SCAN single point of a bulk crystal, in VASP (2 atoms): 23 s on 16 vCPUs (Intel Xeon).", "PBEsol bands of a film, in VASP (2 atoms): 98 s on 16 vCPUs (AMD EPYC).", "PBEsol single point of a bulk crystal, in VASP (2 atoms): 15 s on 16 vCPUs (Intel Xeon).", "RPBE bands of a film, in VASP (2 atoms): 80 s on 16 vCPUs (Intel Xeon).", "RPBE single point of a bulk crystal, in VASP (2 atoms): 13 s on 16 vCPUs (AMD EPYC).", "PBEsol bands with spin–orbit coupling of a film, in VASP (2 atoms): 346 s on 16 vCPUs (AMD EPYC)."]}